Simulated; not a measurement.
{"formula": "Cu3AsSe2S2", "space_group": "C2", "property": "surface energy and work function", "of": {"face": "(1 0 0)", "termination": "half a plane of Cu, with SeS at 1.32 Å beneath it as cut"}, "method": {"name": "r²SCAN on a slab", "program": "dft", "known_error": "In our r²SCAN tests, work functions were 0.2 eV too low on average and up to 0.7 (37 faces of 16 crystals), and five elements' mean surface energies within 21% of measurement; compounds' are untested."}, "notes": ["The surface stress is rough: in our test on one face of a metal, it went from 0.8 to 1.9 N/m with the mesh and the thickness.", "The cut leaves half of one plane on each side, and a face that ends in a whole plane can have very different values.", "The cut breaks 6.8 Cu–S (2.25 Å) and 6.8 Cu–Se (2.39 Å) bonds per nm², for the two new faces together.", "The slab is bare and stoichiometric. A learned potential (PET-OMat) chose its cut and starting positions, from which r²SCAN relaxed it. A reconstruction may have been missed, and no other thickness was tried.", "The remaining notes are on the crystal's structure and ground state.", "r²SCAN puts Cu's and Ag's filled d levels too high, so such a compound's gap is typically 0.6 to 1.1 eV too narrow, and can close."], "caution": "Some of these results are doubtful; see the notes after them.", "structure": {"cell": {"a": 12.012, "b": 5.402, "c": 5.421, "beta": 116.32}, "sites": [["Cu", "2a", 0, 0, 0], ["Cu", "4c", 0.2502, 0.4807, 0.2779], ["As", "2b", 0, 0.4658, 0.5], ["Se", "4c", 0.1302, 0.7299, 0.8806], ["S", "4c", 0.1252, 0.2283, 0.3742]], "relaxed_in": "r²SCAN", "starting_structure": "a calculated one from the Open Quantum Materials Database", "slab": {"atoms": 24, "thickness_A": 16.2, "surface_cell": {"a": 5.4, "b": 5.42, "gamma": 90.0}}}, "values": {"surface_energy_J_per_m2": 0.44, "work_function_eV": 4.9, "tensile_surface_stress_averaged_over_directions_N_per_m": 0.1, "outer_atoms_move_out_from_slab_middle_A": {"Cu": -1.09}}, "ground_state": {"method": "r²SCAN", "program": "dft", "energy_above_hull_meV_per_atom": 24, "magnetic_order": "none"}, "notes_on_the_results": {"notes": ["Relaxing moves Cu atoms by up to 1.1 Å, so the values are of a face that has rearranged, and may no longer end as it was cut."]}, "run_times": {"this_property": ["The learned potential PET-OMat, first guess at the structure, which DFT may not use (8 atoms): 12 s on 4 vCPUs (AMD EPYC).", "The learned potential PET-OMat, screening and relaxations of candidate slabs, 3 runs (at most 112 atoms): from 58 s (1 face) to 3.0 min (15 faces) on 16 vCPUs, summing to 5.0 min.", "r²SCAN relaxation in a fixed cell, 5 runs (cell with vacuum): from 74 s (24 atoms, 49 k-points, 5 steps) to 6.0 min (48 atoms, 24 k-points, 6 steps) on 16 vCPUs, summing to 13 min.", "r²SCAN single point, 9 runs: from 53 s (24 atoms, 100 k-points, cell with vacuum) to 3.3 min (16 atoms, 756 k-points) on 16 vCPUs, summing to 16 min.", "r²SCAN single point (8 atoms, 1,360 k-points): 5.7 min on 4 vCPUs (Intel Xeon Platinum 8175M).", "r²SCAN single point with band energies, 2 runs (48 atoms, cell with vacuum): 3.8 min (50 k-points, bands at 18 k-points) and 4.4 min (54 k-points, bands at 17 k-points) on 16 vCPUs (Intel Xeon).", "Together these used 12 vCPU-hours.", "These runs were for 5 cuts of its faces together."]}}